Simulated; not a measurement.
{"material": "amorphous SiO₂/largely crystalline HfO₂ with an oxide layer of Pa, at 3.6×10¹⁴ cations/cm²", "family": "thinner and thicker dipole layers between amorphous silica and largely crystalline hafnia", "design": {"dopant": "Pa", "codopant": null, "share": 50, "cations": 4}, "added_cations_1e14_per_cm2": {"Pa": 3.63}, "method": "Learned potentials made this structure. NEP89 quenched the two films, and PET-MAD relaxed them, and then, with every mass set to 25 u, melted the middle of the stack at 5000 K, held it at 3200 K for 4.5 ps, cooled it to 1400 K in 9 ps and then to 100 K, and relaxed it. r²SCAN at 500 eV (PAW, Γ point, dipole correction) then relaxed it for up to 12 steps, towards 0.12 eV/Å. Atoms tagged 0 stayed where the potentials put them, and those tagged 2 moved as one body. The undoped stacks' and crystalline oxides' values were calculated beforehand in the DFT code, with the same PAW files. A threshold shift is the vacuum step of a blank, which is the same stack with a layer of HfO₂, less this stack's. The blank's layer has as many cations as this one. What HSE06 adds to the blank is taken from a blank with eight. No cell was tested for whether bonds still join the silica to the hafnia.", "check_against_measurements": "At this dose the method failed its check. With La, Al and Y, mean shifts from the blank were 0.165 V off, where predicting no shift gives 0.166, though the three came out in the measured order. From the stack with no layer, which wasn't the check's zero, they were 0.05 V off. The measured values were interpolated or scaled from other doses, and the other elements and quantities are unchecked at this one. No measured shift was compared for Pa.", "limits": "There is no silicon channel, gate metal or fixed charge, and the layer was put at the interface by hand. The potentials have no explicit long-range electrostatics. PET-MAD's energies favour large dipoles more than r²SCAN's do, so it probably exaggerates differences between layers. The slab's free faces can set its gap. The melt's height is fixed by an assumed volume for each oxide, which the added thickness mostly repeats.", "note": "This is one small glass. Its step scatters from glass to glass by 0.6 to 1.2 V, depending on the layer, so only the mean of many is a prediction. A state's shares are as the DFT code divides it among the atoms, and another division would give other shares.", "zero_of_the_shifts": "The blank only adds HfO₂ to HfO₂, which should shift nothing, yet its vacuum step lies 0.21 ± 0.05 V from that of the stack with no layer, for an unknown cause. So the zero of these shifts is unsure by about that much, and those from the blank were mostly more negative than the measured ones.", "threshold_shift_of_all_cells_V": {"mean": -0.233, "standard_error": 0.067, "cells": 126, "mean_from_the_stack_with_no_layer": -0.027}, "r2SCAN": {"vacuum_step_hafnia_less_silica_eV": -0.482, "slab_gap_eV": 2.474, "highest_filled_state_shares": {"O": 0.94, "Si": 0.0, "Hf": 0.05, "Pa": 0.0}, "lowest_empty_state_shares": {"O": 0.12, "Si": 0.0, "Hf": 0.01, "Pa": 0.87}, "threshold_shift_V": -0.325, "largest_force_left_eV_per_angstrom": 0.804, "dopants": {"Pa": {"effective_coordination_number": 4.86, "oxygen_bond_angstrom": 2.148, "share_of_its_oxygens_on_Si": 0.55, "share_of_its_oxygens_on_Hf": 0.6}}, "Si_O_Si_bridges": 41, "oxygens_on_one_Si": 15, "O_O_bonds": 0}, "HSE06_on_that_structure": {"vacuum_step_hafnia_less_silica_eV": -0.541, "slab_gap_eV": 3.813}, "structure_from_the_learned_potentials": {"cell_angstrom": [10.5, 10.5, 28.0], "elements": "O Si Si O O Si Si O O Si O O Si O O O O O Si O O O O O O O O O Si O O Si O O O Si Si O O O Si O O O Si O O Si O O Si Si Si O Si O O O O Si O O Si Si Si O Si Si O O O O Hf Hf O Hf Hf O O O Hf Hf O O O O O O O O O O Hf O O O Hf Hf Hf O O O O O O Hf O Hf O O O O O O O O O Hf Hf Hf O O O Hf O O O Hf O O Hf Hf Hf O O Hf O O Hf O O Hf O Hf Pa O O O O O Pa Pa O O O O O Pa", "tags": "10001011111010010011000010101010111011110000100001011100011010100010011012111211221212221212222112122111222112121122222121111112121121222211112211111111111111", "positions_angstrom": [[10.427, 0.134, 9.877], [2.773, 7.508, 6.051], [5.548, 6.995, 6.855], [3.584, 1.217, 7.796], [4.773, 2.416, 9.868], [3.217, 6.475, 8.561], [9.773, 5.576, 10.563], [6.028, 0.146, 11.765], [2.384, 1.142, 10.213], [4.911, 0.151, 12.95], [7.509, 2.534, 9.354], [2.497, 7.604, 7.65], [0.37, 0.173, 13.844], [8.548, 8.969, 5.893], [0.393, 4.509, 6.63], [3.96, 9.373, 12.73], [6.854, 7.806, 7.367], [10.115, 5.268, 8.992], [3.791, 1.195, 9.399], [1.428, 4.097, 17.02], [9.142, 8.653, 8.463], [6.147, 5.694, 6.093], [2.276, 0.732, 5.664], [8.913, 0.657, 7.43], [9.059, 4.257, 11.099], [10.33, 0.14, 5.286], [0.153, 2.235, 11.331], [8.212, 4.478, 7.337], [0.938, 0.887, 10.963], [4.796, 1.503, 5.514], [8.713, 6.715, 11.142], [2.027, 4.667, 6.583], [3.068, 6.765, 10.146], [9.166, 6.967, 13.921], [4.621, 10.331, 9.625], [0.05, 9.358, 8.884], [6.023, 3.353, 9.418], [1.918, 1.511, 17.912], [6.0, 8.317, 10.214], [7.443, 10.474, 16.546], [6.69, 4.342, 6.794], [7.545, 0.778, 5.17], [4.416, 7.71, 5.899], [2.776, 3.269, 6.174], [6.04, 9.932, 10.293], [5.593, 3.934, 7.936], [2.401, 5.958, 5.615], [9.656, 5.201, 7.445], [9.346, 6.672, 6.834], [1.385, 0.853, 14.92], [8.824, 0.057, 5.898], [3.539, 2.466, 14.237], [1.666, 7.275, 10.946], [0.917, 8.295, 9.893], [1.202, 10.078, 5.991], [2.55, 5.073, 8.071], [4.798, 6.534, 8.215], [0.711, 5.992, 11.172], [6.183, 4.633, 10.372], [6.364, 1.635, 5.927], [6.718, 4.296, 15.697], [6.475, 1.238, 7.509], [8.141, 6.772, 12.71], [3.366, 1.736, 6.28], [7.773, 1.135, 8.492], [0.888, 9.844, 7.581], [3.145, 8.274, 13.631], [8.456, 7.984, 7.159], [6.737, 3.186, 5.682], [2.224, 7.641, 12.408], [7.393, 10.475, 9.56], [1.851, 8.677, 5.398], [8.046, 0.536, 18.438], [4.55, 2.15, 22.404], [8.986, 7.107, 16.592], [8.457, 3.768, 18.2], [2.773, 5.754, 17.625], [2.799, 1.001, 22.829], [9.307, 4.222, 16.453], [6.866, 7.776, 12.61], [2.797, 10.067, 21.301], [6.302, 10.066, 21.3], [4.54, 5.608, 12.613], [4.55, 3.403, 20.823], [6.316, 10.211, 19.206], [6.302, 8.693, 22.77], [9.8, 8.692, 22.781], [8.061, 8.655, 20.818], [3.859, 1.675, 15.661], [2.797, 6.254, 22.83], [7.004, 2.293, 17.702], [4.55, 0.678, 21.014], [9.797, 4.812, 21.306], [8.049, 5.931, 21.01], [6.301, 1.001, 22.828], [9.583, 4.104, 13.967], [8.35, 5.527, 15.208], [4.549, 7.4, 22.401], [2.391, 0.236, 16.536], [1.041, 8.654, 20.818], [8.052, 3.405, 20.821], [4.357, 9.647, 16.786], [0.926, 6.042, 14.984], [9.617, 9.91, 19.103], [1.049, 0.682, 21.012], [2.796, 4.814, 21.308], [4.548, 5.928, 21.015], [1.042, 3.103, 18.731], [2.721, 9.575, 19.064], [6.301, 3.442, 22.776], [5.735, 10.489, 14.363], [8.052, 0.681, 21.009], [6.637, 6.787, 15.338], [4.052, 7.042, 18.422], [1.048, 3.403, 20.825], [2.795, 8.694, 22.769], [6.299, 6.253, 22.828], [8.052, 2.148, 22.403], [6.299, 4.814, 21.305], [0.756, 4.159, 15.16], [4.55, 8.653, 20.818], [7.298, 5.372, 18.58], [4.828, 3.47, 14.24], [5.14, 5.486, 14.646], [9.923, 7.274, 19.215], [1.396, 7.183, 17.389], [10.0, 4.509, 19.196], [8.051, 7.4, 22.401], [9.532, 2.035, 18.504], [9.795, 3.44, 22.779], [8.169, 7.113, 18.493], [0.778, 8.634, 18.723], [1.046, 7.401, 22.402], [0.755, 9.538, 16.896], [9.796, 6.249, 22.83], [9.8, 10.062, 21.303], [9.799, 0.997, 22.83], [1.047, 5.929, 21.014], [4.604, 8.857, 18.706], [3.929, 1.436, 13.013], [3.892, 5.287, 16.088], [0.356, 7.9, 15.549], [2.799, 3.443, 22.78], [1.048, 2.147, 22.407], [6.172, 8.826, 15.756], [1.079, 0.023, 12.342], [7.343, 5.367, 13.146], [2.186, 8.727, 14.831], [10.159, 9.329, 14.342], [2.587, 4.52, 19.199], [5.612, 6.535, 11.278], [6.273, 2.18, 15.623], [9.641, 1.243, 13.641], [7.185, 2.253, 13.861], [6.49, 8.134, 17.742], [2.187, 3.306, 14.079], [4.387, 7.496, 14.374], [8.87, 2.734, 12.469]]}, "structure_after_r2SCAN": {"cell_angstrom": [10.5, 10.5, 28.0], "elements": "O Si Si O O Si Si O O Si O O Si O O O O O Si O O O O O O O O O Si O O Si O O O Si Si O O O Si O O O Si O O Si O O Si Si Si O Si O O O O Si O O Si Si Si O Si Si O O O O Hf Hf O Hf Hf O O O Hf Hf O O O O O O O O O O Hf O O O Hf Hf Hf O O O O O O Hf O Hf O O O O O O O O O Hf Hf Hf O O O Hf O O O Hf O O Hf Hf Hf O O Hf O O Hf O O Hf O Hf Pa O O O O O Pa Pa O O O O O Pa", "tags": "10001011111010010011000010101010111011110000100001011100011010100010011012111211221212221212222112122111222112121122222121111112121121222211112211111111111111", "positions_angstrom": [[10.518, 0.14, 9.881], [2.773, 7.508, 6.051], [5.548, 6.995, 6.855], [3.584, 1.217, 7.796], [4.915, 2.387, 9.866], [3.217, 6.475, 8.561], [9.747, 5.598, 10.565], [6.172, 0.129, 11.689], [2.548, 1.12, 10.154], [5.157, 0.021, 12.939], [7.584, 2.53, 9.338], [2.497, 7.604, 7.65], [0.922, 0.343, 13.856], [8.548, 8.969, 5.893], [0.393, 4.509, 6.63], [4.212, 9.242, 12.713], [6.854, 7.806, 7.367], [10.115, 5.268, 8.992], [3.956, 1.158, 9.359], [1.658, 3.964, 16.76], [9.142, 8.653, 8.463], [6.147, 5.694, 6.093], [2.276, 0.732, 5.664], [8.913, 0.657, 7.43], [9.066, 4.268, 11.133], [10.33, 0.14, 5.286], [0.349, 2.29, 11.192], [8.212, 4.478, 7.337], [1.116, 0.907, 10.86], [4.796, 1.503, 5.514], [8.773, 6.83, 11.128], [2.027, 4.667, 6.583], [3.064, 6.729, 10.144], [9.315, 7.055, 13.894], [4.751, 10.26, 9.553], [0.05, 9.358, 8.884], [6.116, 3.381, 9.394], [2.374, 1.388, 17.775], [6.096, 8.196, 10.366], [7.975, 10.346, 16.281], [6.69, 4.342, 6.794], [7.545, 0.778, 5.17], [4.416, 7.71, 5.899], [2.776, 3.269, 6.174], [6.14, 9.82, 10.282], [5.593, 3.934, 7.936], [2.401, 5.958, 5.615], [9.656, 5.201, 7.445], [9.346, 6.672, 6.834], [2.346, 0.656, 14.678], [8.824, 0.057, 5.898], [3.578, 2.037, 14.356], [1.638, 7.251, 10.861], [0.896, 8.255, 9.821], [1.202, 10.078, 5.991], [2.55, 5.073, 8.071], [4.798, 6.534, 8.215], [0.712, 5.968, 11.15], [6.383, 4.756, 10.172], [6.364, 1.635, 5.927], [6.968, 4.158, 15.373], [6.475, 1.238, 7.509], [8.229, 7.083, 12.692], [3.366, 1.736, 6.28], [7.773, 1.135, 8.492], [0.888, 9.844, 7.581], [3.35, 8.038, 13.363], [8.456, 7.984, 7.159], [6.737, 3.186, 5.682], [2.17, 7.764, 12.27], [7.45, 10.414, 9.506], [1.851, 8.677, 5.398], [8.484, 0.422, 18.197], [4.997, 2.049, 22.1], [9.127, 7.079, 16.464], [8.785, 3.64, 18.101], [3.013, 5.613, 17.313], [3.246, 0.9, 22.524], [9.509, 4.165, 16.298], [7.174, 8.262, 12.927], [3.243, 9.966, 20.996], [6.749, 9.965, 20.995], [4.876, 4.844, 12.249], [4.996, 3.302, 20.518], [6.766, 10.136, 18.934], [6.748, 8.592, 22.465], [10.246, 8.591, 22.476], [8.507, 8.554, 20.513], [4.296, 1.468, 15.805], [3.244, 6.153, 22.525], [7.404, 2.15, 17.457], [4.996, 0.577, 20.709], [10.244, 4.711, 21.001], [8.496, 5.83, 20.705], [6.747, 0.9, 22.523], [9.59, 4.266, 13.776], [8.54, 5.53, 15.164], [4.996, 7.299, 22.097], [2.996, -0.038, 16.635], [1.488, 8.553, 20.513], [8.498, 3.304, 20.516], [4.937, 9.343, 16.496], [1.035, 5.879, 14.781], [10.064, 9.792, 18.833], [1.495, 0.58, 20.708], [3.243, 4.713, 21.003], [4.995, 5.827, 20.71], [1.429, 2.965, 18.478], [3.186, 9.467, 18.611], [6.748, 3.341, 22.471], [6.052, 10.449, 14.314], [8.498, 0.58, 20.705], [6.657, 6.67, 15.249], [4.309, 6.856, 18.157], [1.495, 3.302, 20.521], [3.242, 8.592, 22.465], [6.746, 6.152, 22.524], [8.498, 2.047, 22.098], [6.746, 4.714, 21.0], [0.838, 3.984, 14.966], [4.997, 8.552, 20.513], [7.576, 5.221, 18.459], [4.995, 3.091, 14.314], [5.356, 5.124, 14.348], [10.331, 7.135, 18.981], [1.619, 7.033, 17.108], [10.382, 4.425, 18.932], [8.498, 7.299, 22.096], [9.94, 1.931, 18.271], [10.242, 3.339, 22.474], [8.491, 6.991, 18.533], [1.157, 8.497, 18.458], [1.493, 7.3, 22.097], [1.22, 9.458, 16.666], [10.243, 6.148, 22.525], [10.246, 9.961, 20.998], [10.246, 0.896, 22.526], [1.494, 5.828, 20.709], [5.097, 8.584, 18.383], [4.132, 1.255, 13.011], [4.08, 5.245, 15.74], [0.706, 7.819, 15.315], [3.246, 3.342, 22.476], [1.495, 2.046, 22.103], [6.947, 8.678, 15.494], [1.287, 0.126, 12.26], [7.259, 5.72, 12.937], [2.621, 8.282, 14.746], [10.622, 9.528, 14.31], [2.986, 4.378, 18.88], [5.617, 6.373, 11.377], [6.513, 2.022, 15.472], [10.539, 1.757, 13.984], [7.635, 2.061, 13.696], [6.96, 8.019, 17.605], [2.448, 3.172, 14.126], [4.497, 6.899, 13.437], [9.207, 2.684, 12.466]]}, "run_times": ["melt and quench of 2 cells with the learned potential PET-MAD, 64 runs (158 atoms): 2,570 to 5,644 s each on 4 vCPUs (AMD EPYC, Intel Xeon).", "r²SCAN relaxation, 128 runs (158 atoms): 248 to 4,506 s each on 16 vCPUs (AMD EPYC, Intel Xeon).", "HSE06 single point, 4 runs (158 atoms): 393 to 903 s each on 16 vCPUs (AMD EPYC, Intel Xeon)."]}